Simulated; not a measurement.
{"formula": "LiTlPu2Te4", "space_group": "Cm", "property": "electric field gradients and quadrupole couplings", "method": {"name": "r²SCAN+rVV10", "program": "dft", "known_error": "In our tests on 74 crystals, none a known magnet or with a U, 83 quadrupole couplings lay typically 10% from the measured ones, but small ones can be far off, and in four salts with nearly degenerate d orbitals Fe's Mössbauer splittings were mostly 1.6 to 3 times too large."}, "notes": ["The gradients are for atoms at rest. Vzz is the tensor's principal value of largest size. A coupling is the size of eQVzz/h, for the isotope's tabulated quadrupole moment Q (Stone, IAEA, INDC(NDS)-0833, 2021). A site's number counts its element's sites in the structure's order.", "Spin–orbit coupling is left out, which can move the gradients at and beside Tl, Pu and Te. In our tests it moved some heavy elements' by next to nothing, and Bi's in Bi₂Se₃ by over half.", "We haven't compared a gradient at Tl1 and Tl2 with measurement, so the known error doesn't cover it.", "The gradients are those of the magnetic state, whose order, uneven filling of the orbitals or slight distortion can give a site a gradient or an asymmetry that the structure's symmetry forbids. Where it makes a site's atoms differ, the largest is given. An NQR line leaves out the hyperfine field of that order, which would split it.", "The remaining notes are on the crystal's structure and ground state.", "A partly filled 5f shell has several states in r²SCAN, and a calculation can end in one that is up to 0.1 eV per atom above the lowest, with another gap and another ranking of the magnetic orders. An order of the 5f electrons can distort a crystal far more here than it really does: in our tests it strained a cubic one by 3.5%.", "With moments on an open 5f shell, the gap in r²SCAN+rVV10 was typically one to two thirds of HSE06's in our tests, both without spin–orbit coupling, which may narrow them.", "With spin–orbit coupling a gap in r²SCAN+rVV10 is usually too narrow, so it needn't be nearer the real one than the gap without.", "r²SCAN+rVV10 can choose the wrong magnetic order, or give one to a crystal that really has none."], "caution": "Some of these results are doubtful; see the notes after them.", "structure": {"cell": {"a": 14.908, "b": 4.546, "c": 15.618, "beta": 90.02}, "sites": [["Li", "2a", 0, 0, 0], ["Li", "2a", 0.3139, 0, 0.5002], ["Tl", "2a", 0.0426, 0, 0.4791], ["Tl", "2a", 0.2665, 0, 0.9778], ["Pu", "2a", 0.5127, 0, 0.1832], ["Pu", "2a", 0.5301, 0, 0.8099], ["Pu", "2a", 0.7796, 0, 0.3092], ["Pu", "2a", 0.7968, 0, 0.6845], ["Te", "2a", 0.141, 0, 0.258], ["Te", "2a", 0.1677, 0, 0.757], ["Te", "2a", 0.4141, 0, 0.3578], ["Te", "2a", 0.4317, 0, 0.6331], ["Te", "2a", 0.599, 0, 0.0007], ["Te", "2a", 0.7133, 0, 0.5009], ["Te", "2a", 0.8791, 0, 0.1317], ["Te", "2a", 0.8968, 0, 0.8586]], "relaxed_in": "r²SCAN+rVV10", "starting_structure": "a calculated one from the Alexandria database"}, "values": {"sites": {"Li1": {"Vzz_1e21_V_per_m2": -0.044, "asymmetry": 0.5, "Vzz_axis": "along b", "isotope": "7Li", "quadrupole_coupling_size_MHz": 0.043, "highest_NQR_line_MHz": 0.022}, "Li2": {"Vzz_1e21_V_per_m2": -0.044, "asymmetry": 0.6, "Vzz_axis": "along b", "isotope": "7Li", "quadrupole_coupling_size_MHz": 0.042, "highest_NQR_line_MHz": 0.022}, "Tl1": {"Vzz_1e21_V_per_m2": 7.56, "asymmetry": 0.2}, "Tl2": {"Vzz_1e21_V_per_m2": 9.32, "asymmetry": 0.09}, "Pu1": {"Vzz_1e21_V_per_m2": null}, "Pu2": {"Vzz_1e21_V_per_m2": null}, "Pu3": {"Vzz_1e21_V_per_m2": null}, "Pu4": {"Vzz_1e21_V_per_m2": null}, "Te1": {"Vzz_1e21_V_per_m2": -4.73, "asymmetry": 0.35}, "Te2": {"Vzz_1e21_V_per_m2": -3.52, "asymmetry": 0.52}, "Te3": {"Vzz_1e21_V_per_m2": 3.54, "asymmetry": 0.91}, "Te4": {"Vzz_1e21_V_per_m2": 1.33, "asymmetry": 0.2}, "Te5": {"Vzz_1e21_V_per_m2": 2.11, "asymmetry": 0.44}, "Te6": {"Vzz_1e21_V_per_m2": -5.49, "asymmetry": 0.11}, "Te7": {"Vzz_1e21_V_per_m2": -3.12, "asymmetry": 0.9}, "Te8": {"Vzz_1e21_V_per_m2": 4.32, "asymmetry": 0.16}}}, "ground_state": {"method": "r²SCAN+rVV10", "program": "dft", "energy_above_hull_meV_per_atom": 31, "magnetic_order": "ferrimagnetic"}, "notes_on_the_results": {"notes": ["In 10²¹ V/m², Vzz comes out as +10.8 (asymmetry 0.97) at Pu1, +8.24 (asymmetry 0.68) at Pu2, +4.69 (asymmetry 0.40) at Pu3 and −3.44 (asymmetry 0.52) at Pu4. That isn't given as a value, since the f shell may be partly filled, and this calculation can't be relied on for which of its orbitals are filled.", "Where the asymmetry is near 1, Vzz's sign and axis say little.", "The remaining notes are on the crystal's structure and ground state.", "The crystal's structure is within 0.1 Å of space group Cmc2_1.", "The crystal's relaxation began in space group Cmcm with 16 atoms in the primitive cell, and didn't keep that symmetry.", "The ground state's moments on plutonium are the spins alone, without the orbital moments that spin–orbit coupling brings. The real moments on plutonium, and their order, may be quite different, or they may vanish.", "Against the structure on which the magnetic orders were first compared, the lowest one's relaxation shifts atoms by up to 0.29 Å.", "The ground state's band edges weren't searched for again with spin–orbit coupling, so its gap with that may be too wide."]}, "run_times": {"this_property": ["r²SCAN+rVV10 single point with electric field gradients (16 atoms, 80 k-points, spin-polarised): 5.6 min on 16 vCPUs (Intel Xeon)."]}}